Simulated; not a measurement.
{"formula": "Ag2InAlTe4", "space_group": "I-4", "property": "point defect", "of": {"defect": "F on Te's site"}, "method": {"name": "r²SCAN+rVV10 supercell at one k-point, searched from several starting structures in PBEsol, corrected for its size, and set against HSE06's band edges", "program": "VASP 6.6.1, with our DFT code for the band edges and the permittivity, and pydefect 0.10.1 for the correction", "known_error": "Twenty donors' levels were 0.15 eV from measured ones on average, but the seven deeper than 0.1 eV were 0.4 off and the worst 1.4; formation energies were 0.5 eV off for Schottky and Frenkel pairs, nearly all in halides, and a like calculation of neutral oxygen vacancies was 0.8 eV off."}, "notes": ["Charges from +1 to −1 were calculated, in a supercell of 48 atoms whose images lie 11.9 Å apart. There, at one mean-value k-point, away from Γ, VASP relaxed ten defect structures with PBEsol, and then, with r²SCAN+rVV10, the best at each charge that the defect held. A relaxation stops, often at its first step in the second functional, once it is predicted to gain under 4 meV more in the first or 8 meV in the second, and that gain is counted. One that runs out of steps may have up to 50 meV left. The size correction (after Kumagai and Oba) uses a static permittivity of 10.6 to 10.9 by axis.", "F₂ is taken as no richer than at 1000 K and 1 bar, and all else is at 0 K.", "Only the nearest neighbours are listed, so longer bonds may be left out.", "The remaining notes are on the crystal's structure and ground state.", "r²SCAN+rVV10 puts Cu's and Ag's filled d levels too high, so such a compound's gap is typically 0.6 to 1.1 eV too narrow, and can close.", "With spin–orbit coupling a gap in r²SCAN+rVV10 is usually too narrow, so it needn't be nearer the real one than the gap without."], "values": {"host_band_gap_eV": 1.52, "stable_charges": [1, -1], "further_charges_may_be_stable": true, "transition_levels": [{"charges": "+1/-1", "above_valence_band_eV": 0.68, "below_conduction_band_eV": 0.85}], "formation_energy_with_fermi_level_at_valence_band_top_eV": {"+1": 1.6, "0": 2.36, "-1": 2.95}, "formation_energy_with_fermi_level_in_mid_gap_eV": 2.19, "growth_for_these_energies": {"favours_the_defect": "most", "chemical_potentials_from_elements_at_0_K_eV": {"F": -4.96, "Te": -0.42}, "in_equilibrium_with": ["elemental Ag", "solid AlF₃ from the Materials Project", "solid InTe (structure by analogy)"]}, "capture_of_a_carrier": {"charge_before": 0, "captures": "hole", "zero_phonon_line_eV": 0.77, "relaxation_energy_eV": 0.48, "mean_phonon_energy_meV": 14, "huang_rhys_factor": 34.7, "classical_barrier_to_nonradiative_capture_eV": 0.04, "emission_peak_if_radiative_eV": null, "emission_width_at_300_K_eV": null}}, "structure": {"cell": {"a": 6.407, "c": 12.401}, "sites": [["Ag", "2a", 0, 0, 0], ["Ag", "2c", 0, 0.5, 0.25], ["In", "2b", 0, 0, 0.5], ["Al", "2d", 0, 0.5, 0.75], ["Te", "8g", 0.2374, 0.2584, 0.8693]], "relaxed_in": "r²SCAN+rVV10", "starting_structure": "a calculated one, made by putting other elements into a structure from the Materials Project or the Crystallography Open Database and relaxing it with the learned potential PET-OMat"}, "ground_state": {"method": "r²SCAN+rVV10", "program": "our DFT code", "energy_above_hull_meV_per_atom": 0, "magnetic_order": "none"}, "notes_on_the_results": {"notes": ["Aligned by the mean electrostatic potential, HSE06's valence-band top lies 0.29 eV below r²SCAN+rVV10's, and its conduction-band bottom 0.15 eV above r²SCAN+rVV10's, whose gap is 1.08 eV with the supercell's settings. These values leave out spin–orbit coupling, which narrows the ground state's gap by 0.18 eV. Unless it is said below, a deep level stays put while those edges move, so its depth changes by that edge's shift.", "The level (+1/−1) takes more than one electron at once, but there the charge 0 lies 0.09 eV higher, so near that a negative U isn't shown.", "At a charge of +1, it has 1 Al at 1.70 Å and 1 In at 2.96 Å, where Te had 1 Al at 2.63 Å, 2 Ag at 2.78 Å and 1 In at 2.80 Å (of which 2 Ag are now 3.90 to 3.96 Å away), and lies 1.0 Å off the site. At a charge of −1, it has 1 Al at 1.69 Å and 1 In at 2.58 Å, where Te had 1 Al at 2.63 Å, 2 Ag at 2.78 Å and 1 In at 2.80 Å (of which 2 Ag are now 3.63 to 3.93 Å away), and lies 1.1 Å off the site, and one In atom has moved 1.7 Å towards the defect's site.", "At a charge of 0 the defect can capture a hole from the valence-band top, which frees 0.77 eV. The atoms then move, by 10.7 amu^½ Å in mass-weighted distance, and give 0.48 eV to phonons, so the emission peaks at 0.28 eV. Of that relaxation, 0.02 eV is the correction for the cell's size, mostly for the ions' polarisation beyond it. The motion and its forces are only those within the cell. By the forces that set off that motion, the phonons' mean energy is 14 meV, and so the Huang–Rhys factor is 35. That makes the band 0.19 eV wide at half its height in the cold, and 0.38 eV at 300 K. The two states' parabolas cross 0.04 eV up, which is the classical barrier to capture without light. Any error in HSE06's gap passes into these energies. This capture is at the level (+1/0), 0.77 eV above the valence-band top and 0.76 eV below the conduction-band bottom. That isn't among the levels above, since the state at a charge of 0 misses being stable by 0.09 eV where it comes nearest. In that state, with one unpaired electron and 57% of the atoms' spin on one In and one Te, it has 1 Al at 1.70 Å and 1 In at 2.70 Å, where Te had 1 Al at 2.63 Å, 2 Ag at 2.78 Å and 1 In at 2.80 Å (of which 2 Ag are now 3.81 Å away), and lies 1.0 Å off the site. Stiff modes rule the phonons' mean energy, so the Huang–Rhys factor is a lower bound. By these energies so much of what the capture frees goes to phonons that it would hardly give light, so its peak and width are only for information. In our tests in GaN, this method's emission peaks were 0.15 to 0.9 eV too low."]}, "run_times": {"this_property": ["Our DFT code, r²SCAN single point, 2 runs (8 atoms): 15 s (36 k-points) and 30 s (144 k-points) on 4 vCPUs (Intel Xeon).", "Our DFT code, r²SCAN single point with band energies, 3 runs (8 atoms): from 8 s (36 k-points, bands at 3 k-points) to 37 s (36 k-points, bands at 49 k-points) on 4 vCPUs, summing to 64 s.", "Our DFT code, HSE06 single point with band energies (8 atoms, 75 k-points, bands at 3 k-points): 99 s on 16 vCPUs (AMD EPYC).", "Our DFT code, r²SCAN DFPT Γ-point phonons, permittivity and Born charges with their ground state (8 atoms, 5×5×5 k-mesh, 7×7×7 k-mesh for the density and further k-points of its own for the field's response): 2.3 min on 16 vCPUs (AMD EPYC).", "pydefect, finite-size charge corrections, 11 runs: 2 to 3 s each on 4 vCPUs (AMD EPYC), summing to 23 s.", "Its runs, timed or not, include those on the perfect crystal, and any on an element, but not those behind its hull of competing phases."]}}